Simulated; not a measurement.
{"formula": "Zr4TaZn5", "space_group": "P4/mmm", "property": "magnetic ground state among collinear orders", "method": {"name": "r²SCAN", "program": "dft", "known_error": "On metals with no moment on V to Ni or in an f shell in our tests, it told rightly whether a magnet has a net moment or is an antiferromagnet in 4 of 7, gave moments to 7 of 18 that have no magnetic order, and made weak magnets' moments several times too large. Its competing phases and elements may have used any of our builds. Put on one zero, their energies agreed within 0.13 meV per atom in nine of ten, but about one magnetic run in fifty ended in another state."}, "notes": ["The moments are spins alone, and a site's is that within a sphere whose radius is about 0.4 of its atom's shortest bond.", "A label such as Zr1 counts that element's sites, in the structure's order.", "The values with spin–orbit coupling rest on a further run, with no atom moved and the spins started along c. All the others leave it out."], "caution": "Some of these results are doubtful; see the notes after them.", "structure": {"cell": {"a": 3.351, "c": 15.862}, "sites": [["Zr", "2g", 0, 0, 0.1901], ["Zr", "2g", 0, 0, 0.3962], ["Ta", "1a", 0, 0, 0], ["Zn", "1d", 0.5, 0.5, 0.5], ["Zn", "2h", 0.5, 0.5, 0.0883], ["Zn", "2h", 0.5, 0.5, 0.2929]], "relaxed_in": "r²SCAN", "starting_structure": "a calculated one from the Alexandria database"}, "values": {"magnetic_order": "antiferromagnetic", "kind_of_order_is_decided_in_this_method": true, "net_moment_μB_per_formula_unit": 0.0, "site_moments_μB": {"Zr1": [0.03, -0.03], "Ta": [0.23, -0.23]}, "with_spin_orbit": {"sizes_of_spin_moments_μB": {"Ta": 0.16}}, "without_it_on_the_same_k_points": {"sizes_of_spin_moments_μB": {"Ta": 0.18}}, "list_of_orders": [{"order": "the ground state's order (spins opposed in all of the Ta–Ta pairs at 3.35 Å and all at 15.86 Å)", "energy_meV_per_magnetic_atom": -7.8}, {"order": "spins opposed in all of the Ta–Ta pairs at 3.35 Å and none at 15.86 Å", "energy_meV_per_magnetic_atom": -7.7}, {"order": "no moments", "energy_meV_per_magnetic_atom": 0}]}, "ground_state": {"method": "r²SCAN", "program": "dft", "energy_above_hull_meV_per_atom": 89}, "notes_on_the_results": {"notes": ["By their coarse meshes of k-points, the list's energies can be several meV off.", "Spins are opposed in all of the Ta–Ta pairs at 3.35 Å and in none at 4.74 Å. The spins form alternating (111) layers, 2.3 Å apart. Only some starts reach its moments, and DFT often gives such a metal moments that the real one lacks, so this one's may not be real.", "This is the lowest state found from eight collinear starts. The list's distances and energies, per Ta, are from rougher runs with fewer k-points, on the structure relaxed from parallel spins. With the full k-points, and relaxed only where that promised a gain, this state lies 8.2 meV per Ta below the state without moments. Relaxing this order promised next to no gain, so its structure is the one to which the parallel start relaxed."]}}